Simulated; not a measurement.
{"formula": "CaAuZnGa2", "space_group": "Imm2", "property": "electric field gradients and quadrupole couplings", "method": {"name": "r²SCAN", "program": "dft", "known_error": "These runs use's own PAW data, which differ from the ground state's."}, "notes": ["The gradients are for atoms at rest. Vzz is the tensor's principal value of largest size. A coupling is the size of eQVzz/h, for the isotope's tabulated quadrupole moment Q (Stone, IAEA, INDC(NDS)-0833, 2021). A site's number counts its element's sites in the structure's order.", "Spin–orbit coupling is left out, which can move the gradients at and beside Au. In our tests it moved some heavy elements' by next to nothing, and Bi's in Bi₂Se₃ by over half."], "caution": "Some of these results are doubtful; see the notes after them.", "values": {"sites": {"Ca": {"Vzz_1e21_V_per_m2": 1.93, "asymmetry": 0.06, "isotope": "43Ca", "quadrupole_coupling_size_MHz": 1.9, "highest_NQR_line_MHz": 0.407}, "Au": {"Vzz_1e21_V_per_m2": -12.4, "asymmetry": 0.76, "Vzz_axis": "along c (towards a neighbouring Ga)", "isotope": "197Au", "quadrupole_coupling_size_MHz": 164, "highest_NQR_line_MHz": 89.7}, "Zn": {"Vzz_1e21_V_per_m2": -1.51, "asymmetry": 0.6, "isotope": "67Zn", "quadrupole_coupling_size_MHz": 4.46, "highest_NQR_line_MHz": 1.26}, "Ga1": {"Vzz_1e21_V_per_m2": -1.0, "asymmetry": 0.28, "isotope": "69Ga", "quadrupole_coupling_size_MHz": 4.13, "highest_NQR_line_MHz": 2.09}, "Ga2": {"Vzz_1e21_V_per_m2": -2.28, "asymmetry": 0.71, "isotope": "69Ga", "quadrupole_coupling_size_MHz": 9.41, "highest_NQR_line_MHz": 5.09}}}, "structure": {"cell": {"a": 4.151, "b": 4.219, "c": 11.171}, "sites": [["Ca", "2a", 0, 0, 0], ["Au", "2a", 0, 0, 0.3893], ["Zn", "2b", 0, 0.5, 0.7438], ["Ga", "2a", 0, 0, 0.6152], ["Ga", "2b", 0, 0.5, 0.2506]], "relaxed_in": "r²SCAN", "starting_structure": "a calculated one from the Alexandria database"}, "ground_state": {"method": "r²SCAN", "program": "dft", "energy_above_hull_meV_per_atom": 4, "magnetic_order": "none"}, "notes_on_the_results": {"notes": ["By Löwdin's projections in the DFT code, Au's d orbitals hold 9.63 electrons, and dxy + dx²−y² − (dxz + dyz)/2 − dz² is +0.03, with z along the axis of Vzz. These counts move charge from anions to cations, so they compare only between sites with like neighbours, and to about 0.03 electron. A positive imbalance makes Vzz more positive, but uneven p orbitals, which aren't counted, often outweigh it.", "The gradient at Au is less sure than the known error says. Those of linear gold(I) were 11 to 38% too small, and those of square-planar gold(III) up to 1.9 mm/s off, most of all where the measured one is near zero.", "At Ca, Zn, Ga1 and Ga2, a coarser mesh of k-points may change the gradient by up to a quarter, or by 0.04 × 10²¹ V/m² where it is small."]}, "run_times": {"this_property": ["r²SCAN single point with electric field gradients (5 atoms, 4,000 k-points): 69 s on 4 vCPUs (Intel Xeon).", "r²SCAN single point with electric field gradients on a coarser k-mesh as a check (5 atoms, 1,944 k-points): 36 s on 4 vCPUs (Intel Xeon).", "r²SCAN single point (5 atoms, 864 k-points): 32 s on 4 vCPUs (AMD EPYC).", "Together these used 9.1 vCPU-minutes."]}}